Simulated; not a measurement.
{"formula": "VPt3", "space_group": "I4/mmm", "property": "core-level shift in X-ray photoemission", "of": {"line": "V 2p", "reference": "vanadium, in space group 229"}, "method": {"name": "r²SCAN without spin–orbit coupling, with a core electron lifted to the Fermi level on one atom in a supercell of 32 atoms, and the valence electrons relaxed (ΔSCF). Our own script subtracts the reference crystal's result", "program": "VASP 6.6.1", "known_error": "Our only tests on magnets were ten lines of Fe, Co, Ni, NiO, Co₃Sn₂S₂, CuBi₂O₄ and VN (to which r²SCAN gives moments), of which divalent Cu's lay 1.5 eV below the measured one, and the others from 0.7 below to 0.4 above, while in ionic oxides without moments most lines were about 1 eV too high."}, "notes": ["A positive shift is a higher binding energy than the reference's. The initial-state part is from the level's depth in the ground state, and the screening part is positive where the hole is screened less well than in the reference. Satellites, vibrations and surfaces are left out.", "The level's depth is from the crystal's own cell, and the screening part from two runs of the supercell with the same settings, with the hole and without. There the hole's atom is a species of its own, and the others may have softer PAW files.", "The reference was calculated at its measured structure.", "The remaining notes are on the crystal's structure and ground state.", "r²SCAN can give a metal moments that are too large, or that the real one lacks, and can choose the wrong order."], "structure": {"cell": {"a": 3.861, "c": 7.91}, "sites": [["V", "2a", 0, 0, 0], ["Pt", "2b", 0, 0, 0.5], ["Pt", "4d", 0, 0.5, 0.25]], "relaxed_in": "r²SCAN", "starting_structure": "a measured one from the Crystallography Open Database"}, "values": {"binding_energy_from_the_fermi_level_eV": 512.26, "binding_energy_shift_eV": 0.16, "initial_state_part_eV": 1.06, "screening_part_eV": -0.91, "counted_from": "the Fermi level", "reference_counted_from": "the Fermi level"}, "ground_state": {"method": "r²SCAN", "program": "our DFT code", "energy_above_hull_meV_per_atom": 0, "magnetic_order": "antiferromagnetic"}, "notes_on_the_results": {"notes": ["The spins were started in the crystal's antiferromagnetic order. The reference, vanadium, is calculated with no moments allowed, so any shift includes what the moments themselves do. The calculated moment on V, if it is real, would split the line into a multiplet. That is left out, since the level is averaged over both spins, so a spectrum's tallest peak may lie elsewhere. The hole changes its atom's valence moment from 1.4 to 3.2 μB. A real line then has satellites, and this is the energy of its best screened part."]}, "run_times": {"this_property": ["VASP, r²SCAN ground state with its core levels, 2 runs: 14 s (1 atom, 25×25×25 k-mesh) and 8.0 min (8 atoms, 800 k-points, spin-polarised) on 16 vCPUs.", "VASP, r²SCAN ΔSCF core-level binding energy from a ground state and a core-hole run, 2 runs: 2.9 min (27 atoms, 4×4×4 k-mesh) and 15 min (32 atoms, 48 k-points, spin-polarised) on 16 vCPUs (AMD EPYC).", "Together these used 7.0 vCPU-hours.", "Its runs, timed or not, include those on its reference."]}}